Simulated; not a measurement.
{"formula": "Tc", "space_group": "P6_3/mmc", "property": "relaxed structure and ground state", "method": {"name": "B3LYP", "program": "dft", "in_general": "The crystal is relaxed with density functional theory in a plane-wave PAW code, using B3LYP, a hybrid functional that was fitted to molecules, with a fifth of exact exchange, with spin. DFT starts from a learned potential's guess (PET-MAD or PET-OMat) where that lies near the starting structure, and from the starting structure too where the guess goes far. A few collinear magnetic orders are tried wherever a moment survives, and the relaxation keeps the starting symmetry unless such an order lowers it. All this is at 0 K, for perfectly ordered crystals, without zero-point energy, spin–orbit coupling, a Hubbard U or long-range dispersion forces. Here r²SCAN relaxes each crystal first and searches its magnetic orders. B3LYP then relaxes it again on a coarser k-mesh, and its energy is corrected to the usual mesh by the change that r²SCAN shows between the two. In HSE06, where we tested it, that leaves an error of about 2 meV per atom in an insulator, and up to 20 in a metal. Where both functionals give a crystal no moments and a gap of over 0.15 eV, and r²SCAN shows that the coarser mesh displaces its structure, that is corrected in the same way."}, "notes": ["Technetium has no stable isotope, so this crystal is radioactive.", "B3LYP began from r²SCAN's result, and ran on a coarser k-mesh. Its energy is corrected to the usual mesh by the change that r²SCAN shows between the two, which in a metal leaves it uncertain by 5 to 20 meV per atom."], "values": {"volume_Å3_per_atom": 14.49, "density_g_per_cm3": 11.22, "formation_energy_eV_per_atom": 0.0, "band_gap_eV": 0.0, "magnetic_order": "none"}, "structure": {"cell": {"a": 2.763, "c": 4.384}, "sites": [["Tc", "2c", "1/3", "2/3", 0.25]], "relaxed_in": "B3LYP", "starting_structure": "a measured one from the Crystallography Open Database", "before_relaxation": {"space_group": "P6_3/mmc", "cell": {"a": 2.74, "c": 4.398}, "sites": [["Tc", "2c", "1/3", "2/3", 0.25]]}}, "measured": ["Measured at an unlisted temperature: a = 2.740 Å and c = 4.398 Å (Trzebiatowski and Rudzinski, Journal of the Less-Common Metals 6, 244, 1964; COD 1541062). The relaxed volume is 1.4% larger."], "notes_on_the_results": {"notes": ["Relaxed Tc: space group P6_3/mmc, 2 atoms in the primitive cell, 14.49 Å³ per atom, 11.22 g/cm³", "Neighbours: Tc has 12 Tc (6 at 2.71 and 6 at 2.76 Å) [anticuboctahedron].", "Formation energy: 0.000 eV per atom, from hcp Tc (space group P6_3/mmc).", "Magnetism: no moments. No lower state with moments came from a search in r²SCAN, or from a start with high spins in B3LYP.", "r²SCAN had relaxed the crystal to 14.20 Å³ per atom.", "Band gap (B3LYP): none, so it is a metal."]}, "run_times": {"this_calculation": ["r²SCAN single point, 5 runs (2 atoms): from 3 s (2,250 k-points, light settings) to 6 s (8,640 k-points) on 4 vCPUs, summing to 21 s.", "r²SCAN relaxation, 2 runs (2 atoms): 6 s (3,888 k-points, 6 steps) and 8 s (8,640 k-points, 4 steps) on 4 vCPUs (AMD EPYC).", "B3LYP single point, 3 runs (2 atoms, 1,764 k-points): from 42 s to 1.7 min (spin-polarised) on 16 vCPUs (AMD EPYC), summing to 4.1 min.", "B3LYP relaxation (2 atoms, 1,764 k-points, 8 steps): 4.5 min on 16 vCPUs (AMD EPYC).", "Together these used 2.3 vCPU-hours."]}}